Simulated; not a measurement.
{"material": "amorphous Dy₀.₇Hf₀.₃O₁.₆₅ on 4H-SiC", "family": "amorphous insulators on GaN and silicon carbide", "design": {"channel": "4H-SiC", "host": "Dy", "guest": "Hf", "share": 0.3, "nitrogen": 0}, "what": "one cell of amorphous Dy₀.₇Hf₀.₃O₁.₆₅", "formula": "Dy26Hf11O61", "method": "Quenched from the melt with the learned potential PET-MAD, which also gave the vibrations, and relaxed with its cell in r²SCAN (our DFT code). The gap with vibrations is from one snapshot, so its difference from the gap at rest is noisy. A gap is at Γ. It passes over one filled level for every 20 anions, and up to as many empty ones that are spread over fewer than ten atoms. The optical permittivity is from r²SCAN in VASP.", "check_against_measurements": {"summary": "Barriers for holes were compared with 18 photoemission values from three groups, mostly of simple oxides on GaN. A change of insulator within one group's values was 0.63 eV off, against 1.03 eV for predicting no change, but among the metal oxides alone it was hardly better than predicting no change. Barriers for electrons failed the same check (1.6 eV off, no better than no change), and oxynitrides, the interface's own dipole and the other properties are unchecked.", "properties": {"barrier for holes": {"bar": "missed, with an error in a change of 0.63 eV, where 0.5 was allowed and predicting no change gives 1.03", "least_change_taken_as_resolved": "0.65 eV"}}, "failed": {"barrier for electrons": "an error in a change of 1.63 eV, against a bar of 0.50 and 1.60 for predicting no change"}}, "known_limit": "Against 12 measured cases on GaN and SiC, ten of this method's conduction edges were within about 0.8 eV, as often high as low. MgO's was about 3 eV too low, and that of an oxide of Al and Ti 1.5 eV too high. So a change in the barrier for electrons between insulators was no better than predicting none. Where our DFT code holds a lanthanide's 4f shell in the core, it uses pslibrary's PAW files with an added f projector. That projector was set by agreement with VASP, so a repeat in VASP isn't wholly independent.", "caveats": ["The learned potential treated Dy as Y. DFT has Dy with its 4f shell in the core, so the edges leave out any 4f levels.", "By our own rule, a cell is partly crystallised if its cations' strongest Bragg peak is over half a perfect crystal's. Glassy ones have 0.15 to 0.4 of it, and some lie between.", "The hybrid's gaps of these glasses can miss those of real films by about 2 eV either way. Silica's is 9.9 eV against a measured 8.9 (Afanas'ev and Stesmans, 2000), and MgO's barriers on GaN are 2.3 eV for holes and 0.1 for electrons, against a measured 1.2 and 2.8 (Supardan and colleagues, 2019)."], "quench_ps": 13.8, "partly_crystallised": false, "density_g_cm3": 8.514, "optical_permittivity_zz": 3.959, "gap_ev": {"r2scan": 4.337, "hse06": 5.323, "dielectric_dependent_pbe0": 6.087, "dielectric_dependent_pbe0_with_vibrations": 5.843}, "cations": {"Dy": {"anions_around": 6.5, "median_bond_angstrom": 2.299}, "Hf": {"anions_around": 5.909, "median_bond_angstrom": 2.072}}, "largest_force_left_ev_angstrom": 0.019, "structure_from_learned_potential": {"lattice_angstrom": [[11.208, 0.0, 0.0], [0.0, 11.208, 0.0], [0.0, 0.0, 11.208]], "sites_fractional": [["Dy", 0.409, 0.9577, 0.0799], ["Dy", 0.1142, 0.4613, 0.2684], ["Dy", 0.2058, 0.8079, 0.813], ["Hf", 0.0103, 0.6557, 0.576], ["Hf", 0.4698, 0.7848, 0.3055], ["O", 0.584, 0.1209, 0.4259], ["O", 0.7673, 0.2526, 0.9293], ["Dy", 0.8163, 0.4382, 0.8104], ["O", 0.8094, 0.083, 0.7056], ["O", 0.24, 0.4987, 0.4306], ["O", 0.5083, 0.6488, 0.1998], ["O", 0.5473, 0.8734, 0.4465], ["O", 0.2612, 0.5681, 0.1851], ["Dy", 0.4534, 0.0166, 0.5316], ["O", 0.5886, 0.627, 0.6564], ["O", 0.8428, 0.9787, 0.9248], ["O", 0.7559, 0.8405, 0.6872], ["O", 0.0473, 0.8372, 0.2374], ["Hf", 0.8926, 0.931, 0.608], ["O", 0.5557, 0.4106, 0.3981], ["Hf", 0.8255, 0.4439, 0.3856], ["O", 0.5647, 0.885, 0.1822], ["Dy", 0.398, 0.0853, 0.8263], ["O", 0.3257, 0.814, 0.9687], ["Dy", 0.8989, 0.7858, 0.8835], ["O", 0.4262, 0.1033, 0.2098], ["Dy", 0.1765, 0.7309, 0.1009], ["Dy", 0.6877, 0.7387, 0.5257], ["O", 0.3132, 0.8474, 0.249], ["O", 0.026, 0.6005, 0.1697], ["O", 0.4859, 0.2565, 0.8713], ["O", 0.0568, 0.0978, 0.779], ["O", 0.0644, 0.8458, 0.9712], ["O", 0.2857, 0.2195, 0.7022], ["O", 0.5506, 0.0487, 0.692], ["Hf", 0.859, 0.2481, 0.1278], ["Dy", 0.6927, 0.9814, 0.3194], ["O", 0.273, 0.1023, 0.9987], ["O", 0.4597, 0.3903, 0.1338], ["O", 0.9275, 0.5398, 0.677], ["Dy", 0.6799, 0.1923, 0.5902], ["O", 0.8086, 0.2837, 0.4683], ["O", 0.6364, 0.7739, 0.9095], ["O", 0.9721, 0.5482, 0.4157], ["Dy", 0.2509, 0.18, 0.1973], ["Dy", 0.5977, 0.359, 0.001], ["Dy", 0.1637, 0.9157, 0.3773], ["Dy", 0.1424, 0.2297, 0.9265], ["O", 0.0978, 0.0752, 0.265], ["O", 0.2413, 0.3849, 0.8552], ["Dy", 0.9592, 0.1573, 0.4039], ["O", 0.2756, 0.051, 0.4796], ["O", 0.9297, 0.5932, 0.9016], ["O", 0.6857, 0.3773, 0.6818], ["O", 0.3312, 0.3038, 0.3266], ["O", 0.8479, 0.7483, 0.0861], ["Dy", 0.0851, 0.5029, 0.8142], ["Dy", 0.4942, 0.6749, 0.8146], ["Hf", 0.8941, 0.1471, 0.8524], ["O", 0.7251, 0.5498, 0.4858], ["O", 0.4614, 0.4941, 0.8822], ["O", 0.9456, 0.321, 0.278], ["O", 0.8935, 0.7767, 0.498], ["O", 0.9825, 0.1504, 0.0216], ["Dy", 0.5292, 0.2496, 0.2817], ["Hf", 0.1635, 0.0955, 0.6307], ["Dy", 0.9054, 0.714, 0.2959], ["Hf", 0.8787, 0.5499, 0.0709], ["O", 0.2713, 0.9755, 0.7201], ["O", 0.1831, 0.3367, 0.1011], ["O", 0.7943, 0.5417, 0.2355], ["O", 0.0068, 0.8025, 0.7094], ["O", 0.1109, 0.2364, 0.5176], ["O", 0.3553, 0.7392, 0.6941], ["O", 0.7139, 0.5193, 0.9844], ["O", 0.8438, 0.0789, 0.2202], ["O", 0.0434, 0.9998, 0.5267], ["Dy", 0.6559, 0.7249, 0.0987], ["Dy", 0.2874, 0.3242, 0.5095], ["Dy", 0.4115, 0.5046, 0.2976], ["Hf", 0.3992, 0.3612, 0.7631], ["O", 0.5248, 0.0065, 0.9407], ["O", 0.8109, 0.0173, 0.473], ["O", 0.4873, 0.293, 0.6035], ["O", 0.1585, 0.5984, 0.6673], ["O", 0.9773, 0.3201, 0.8193], ["O", 0.1907, 0.616, 0.9355], ["Dy", 0.6672, 0.9566, 0.8273], ["Dy", 0.9767, 0.9709, 0.1088], ["O", 0.3886, 0.4878, 0.6245], ["Dy", 0.3097, 0.4731, 0.0218], ["O", 0.1617, 0.7425, 0.4833], ["Hf", 0.5768, 0.4659, 0.5693], ["Hf", 0.2967, 0.6391, 0.5529], ["O", 0.6881, 0.2782, 0.1646], ["O", 0.7262, 0.7858, 0.3198], ["O", 0.9337, 0.3891, 0.0496], ["O", 0.4342, 0.6578, 0.4321]]}, "structure_after_r2scan": {"lattice_angstrom": [[11.309, -0.125, -0.02], [-0.125, 11.263, -0.071], [-0.02, -0.071, 10.972]], "sites_fractional": [["Dy", 0.4067, 0.9588, 0.0813], ["Dy", 0.1104, 0.4622, 0.2659], ["Dy", 0.2038, 0.8036, 0.8095], ["Hf", 0.011, 0.6605, 0.577], ["Hf", 0.463, 0.7827, 0.3031], ["O", 0.5866, 0.1203, 0.4245], ["O", 0.7709, 0.2486, 0.9329], ["Dy", 0.8221, 0.4351, 0.809], ["O", 0.8066, 0.0819, 0.7054], ["O", 0.2359, 0.4947, 0.4354], ["O", 0.5051, 0.647, 0.1973], ["O", 0.5487, 0.8721, 0.4439], ["O", 0.26, 0.5697, 0.1895], ["Dy", 0.4547, 0.0163, 0.5257], ["O", 0.5899, 0.6276, 0.6582], ["O", 0.8453, 0.9781, 0.9271], ["O", 0.7566, 0.8396, 0.6889], ["O", 0.0465, 0.8386, 0.2359], ["Hf", 0.8922, 0.9321, 0.6081], ["O", 0.5525, 0.4121, 0.4002], ["Hf", 0.828, 0.4438, 0.3876], ["O", 0.5608, 0.8837, 0.1821], ["Dy", 0.3999, 0.0836, 0.8248], ["O", 0.3207, 0.8172, 0.969], ["Dy", 0.8951, 0.7847, 0.8818], ["O", 0.4209, 0.1025, 0.2163], ["Dy", 0.1752, 0.7318, 0.102], ["Dy", 0.6873, 0.7385, 0.5231], ["O", 0.3101, 0.8467, 0.2483], ["O", 0.0267, 0.6023, 0.169], ["O", 0.4843, 0.2567, 0.8732], ["O", 0.0546, 0.0932, 0.7767], ["O", 0.0629, 0.8432, 0.9691], ["O", 0.2807, 0.2169, 0.7112], ["O", 0.5512, 0.0477, 0.6908], ["Hf", 0.8567, 0.2485, 0.1236], ["Dy", 0.6926, 0.9826, 0.3157], ["O", 0.2755, 0.1035, 0.9977], ["O", 0.461, 0.3897, 0.1351], ["O", 0.9337, 0.5345, 0.6721], ["Dy", 0.6798, 0.1922, 0.5923], ["O", 0.8083, 0.2831, 0.4693], ["O", 0.6375, 0.7777, 0.9135], ["O", 0.9729, 0.5509, 0.4142], ["Dy", 0.2495, 0.1802, 0.1967], ["Dy", 0.5994, 0.36, 0.0012], ["Dy", 0.1636, 0.9163, 0.3762], ["Dy", 0.1474, 0.2279, 0.9199], ["O", 0.0967, 0.074, 0.2623], ["O", 0.2412, 0.3883, 0.8544], ["Dy", 0.9576, 0.1564, 0.4011], ["O", 0.2769, 0.0554, 0.4771], ["O", 0.9329, 0.5939, 0.8983], ["O", 0.6842, 0.3754, 0.6837], ["O", 0.3336, 0.3052, 0.3265], ["O", 0.85, 0.7453, 0.0853], ["Dy", 0.0866, 0.5027, 0.816], ["Dy", 0.495, 0.6752, 0.8178], ["Hf", 0.8978, 0.1472, 0.8516], ["O", 0.7258, 0.5485, 0.4877], ["O", 0.464, 0.4941, 0.8846], ["O", 0.9461, 0.3217, 0.2786], ["O", 0.8903, 0.7751, 0.4977], ["O", 0.9868, 0.1538, 0.0213], ["Dy", 0.5283, 0.2508, 0.2824], ["Hf", 0.1645, 0.0914, 0.6292], ["Dy", 0.9071, 0.7153, 0.2953], ["Hf", 0.8785, 0.5514, 0.0693], ["O", 0.2695, 0.9726, 0.7168], ["O", 0.185, 0.3369, 0.0997], ["O", 0.7944, 0.5415, 0.2365], ["O", 0.0041, 0.8059, 0.7079], ["O", 0.1113, 0.2323, 0.5165], ["O", 0.361, 0.7407, 0.6949], ["O", 0.7178, 0.5159, 0.9769], ["O", 0.8438, 0.0807, 0.2173], ["O", 0.0427, 0.9965, 0.5229], ["Dy", 0.6586, 0.7271, 0.1065], ["Dy", 0.2852, 0.3217, 0.5108], ["Dy", 0.4088, 0.5022, 0.3007], ["Hf", 0.3983, 0.3605, 0.7654], ["O", 0.5253, 0.009, 0.9432], ["O", 0.8126, 0.0158, 0.4705], ["O", 0.4816, 0.2915, 0.605], ["O", 0.1578, 0.6164, 0.6789], ["O", 0.9795, 0.3169, 0.8158], ["O", 0.1937, 0.6141, 0.9393], ["Dy", 0.6689, 0.9583, 0.831], ["Dy", 0.9792, 0.9732, 0.1066], ["O", 0.3864, 0.4882, 0.6268], ["Dy", 0.3115, 0.4752, 0.0241], ["O", 0.1627, 0.7415, 0.4816], ["Hf", 0.5773, 0.4656, 0.5729], ["Hf", 0.295, 0.6378, 0.5553], ["O", 0.6885, 0.2804, 0.1675], ["O", 0.7287, 0.7879, 0.312], ["O", 0.9337, 0.3921, 0.0489], ["O", 0.43, 0.659, 0.433]]}, "run_times": ["r²SCAN and HSE06 on the channel's crystal in our DFT code (8 atoms): 8 s on 16 vCPUs (Intel Xeon).", "melt, quench and vibrations of the glass with PET-MAD, 6 runs (98 atoms): 1,525 to 2,389 s each on 4 vCPUs (AMD EPYC).", "r²SCAN relaxation of the glass in our DFT code, 6 runs (98 atoms): 122 to 829 s each on 16 vCPUs (AMD EPYC).", "levels of the glass in our DFT code, once with HSE06 and twice with dielectric-dependent PBE0, 6 runs (98 atoms): 315 to 816 s each on 16 vCPUs (AMD EPYC, Intel Xeon).", "melt and quench of the insulator on the channel with PET-MAD, 10 runs (270 atoms): 960 to 3,672 s each on 16 vCPUs (AMD EPYC).", "r²SCAN relaxation of the stack in our DFT code, 10 runs (366 atoms): 210 to 663 s each on 16 vCPUs (AMD EPYC, Intel Xeon)."]}